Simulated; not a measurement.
{"formula": "ScMgPt2", "space_group": "Cmmm", "property": "optical response and colour of a metal", "method": {"name": "r²SCAN", "program": "dft", "known_error": "In our tests on 21 metals, its reflectance near 633 nm missed the measured one by 4 percentage points in the median, but by 19 to 28 in copper, TiN and AuAl₂, and in an earlier test by 38 in VN."}, "notes": ["The spectrum is that of independent particles, without local fields or spin–orbit coupling. The free electrons' damping isn't calculated, but taken as 0.1 eV. The transitions between bands are smeared by 0.1 eV, and their lifetimes, which would smooth peaks and dips, are left out.", "A reflectance is a flat surface's at normal incidence, and the colour is that of its mirror reflection in daylight. They and ε are means over polarisations. The film is free-standing and has that mean ε, and the sunlight is AM1.5G. The sphere is far smaller than the wavelength, and a value for a range is a mean over photon energy.", "The lowest plasmon is taken as the first energy at which ε₁ rises through zero with an ε₂ under 2, or under 5 if that zero is sharp. The strongest peak of energy loss can lie far higher. Over 8 eV ε₁ often grazes zero, so the plasmon can be many eV wide, and another zero could have counted. Its energy hasn't been tested against measurement."], "values": {"unscreened_plasma_energy_of_free_electrons_eV": 6.35, "least_unscreened_plasma_energy_over_polarisations_eV": 3.3, "polarisation_of_plasmon_and_onset": "along b", "lowest_plasmon_eV": 11.41, "interband_onset_eV": null, "reflectance_percent": {"450 nm": 49, "550 nm": 64, "633 nm": 69, "650 nm": 70}, "permittivity_at_633_nm": {"ε1": -11, "ε2": 12}, "interband_ε2": {"0.5 eV": 59, "0.75 eV": 64, "1 eV": 30, "1.25 eV": 18, "1.5 eV": 17, "2 eV": 11, "3 eV": 6.7, "5 eV": 11}, "plasmonic_quality_−ε1/ε2_at_633_nm": 0.87, "colour_CIELAB": {"L*": 84, "a*": -1, "b*": 13, "C*": 13}, "sunlight_absorbed_by_an_opaque_piece_percent": 30, "daylight_through_a_10_nm_film_percent": 37, "width_of_hyperbolic_range_eV": 0.0, "absorption_of_a_small_sphere_in_water_um2_per_um3": {"400 to 700 nm": 29, "700 to 1350 nm": 3.6}, "mean_interband_ε2_from_800_to_2500_nm": 36}, "structure": {"cell": {"a": 6.003, "b": 6.578, "c": 3.364}, "sites": [["Sc", "2a", 0, 0, 0], ["Mg", "2b", 0.5, 0, 0], ["Pt", "4f", 0.25, 0.25, 0.5]], "relaxed_in": "r²SCAN", "starting_structure": "a calculated one from the Open Quantum Materials Database"}, "ground_state": {"method": "r²SCAN", "program": "dft", "energy_above_hull_meV_per_atom": 40, "magnetic_order": "none"}, "notes_on_the_results": {"notes": ["The free electrons' plasma energy is 6.35 eV (3.3 along a, 7.7 along b and 7.1 along c). The plasmon is given for light polarised along b, where the crystal conducts best. That polarisation's ε₁ first rises through zero at 3.15 eV, but with an ε₂ of 5.6 that is too damped to count as a plasmon. The lowest zero that is sharp, or has little loss, is the plasmon at 11.41 eV.", "Up to 8 eV, the mean ε₂ of the transitions between bands has a local peak of 12 at 4.9 eV. For light polarised along b, the ε₂ of the transitions between bands is already over 1 at 0.3 eV, the lowest energy that is looked at, so no onset is given. A clear window, in which it stays under 1 just above the plasmon, is looked for only where the plasmon lies under 5 eV.", "At 633 nm, by axis, ε is −8.3 + 17i along a, −12 + 7.8i along b and −12 + 12i along c. Depending on the polarisation, it reflects 62% along a, 75% along b and 69% along c, a contrast of 13 points.", "Between 0.5 and 5 eV, a small sphere of it in water absorbs with its most prominent peak at 2.95 eV, where its cross-section for each volume is 45 μm² per μm³ and ε is −2.6 + 5.3i for the polarisation that absorbs most. The sphere's plasmon needs ε₁ near −3.5 and a small ε₂.", "From 4.88 eV to 5.20 eV, ε₁ is negative for one polarisation and positive for another, and that is the widest of several such stretches. But to count as hyperbolic it has to be larger in size than ε₂ in both, and no such range is 0.05 eV wide. Within that stretch it comes nearest at 4.98 eV, where ε is −1.7 + 12i along a, 1.5 + 11i along b and 0.19 + 12i along c.", "The remaining notes are on the crystal's structure and ground state.", "The crystal lies 40 meV per atom above another structure of this formula, one from OQMD in space group P4/mmm."]}, "run_times": {"this_property": ["r²SCAN single point with independent-particle optics (4 atoms, 900 k-points, 225-point k-mesh for the optics, 67 bands, k·p interpolation between the k-points): 44 s on 4 vCPUs (Intel Xeon)."]}}